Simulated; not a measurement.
{"formula": "Cs4CaMn3Cl12", "space_group": "Im-3m", "property": "refractive index and optical absorption", "method": {"name": "r²SCAN+U+rVV10 by independent particles, moved to HSE06's gap, without excitons, local fields, phonons or spin–orbit coupling", "program": "dft", "known_error": "We have no test on magnets, and in our tests on 54 other crystals with direct gaps over 1.2 eV, it missed the refractive index measured below the gap by 3% on average."}, "notes": ["In a magnet one shift for all transitions is crude, and those within an ion's own shell, which colour many such crystals, are missing.", "The onsets share the error of HSE06's gap. We have no test on such salts of divalent manganese, and in our tests on ten ionic halides without moments, to which it gave 4 to 6 eV, HSE06 was 1.1 to 2.6 eV narrower than the measured band gap.", "The remaining notes are on the crystal's structure and ground state.", "In our tests on five chlorides and bromides, the gap in r²SCAN with a U was up to 1.5 eV too narrow.", "r²SCAN+U+rVV10 can choose the wrong magnetic order, or give one to a crystal that really has none."], "values": {"refractive_index_at_long_wavelengths": 1.75, "electronic_permittivity": 3.06, "refractive_index_at_589_nm": 1.78, "abbe_number": 42, "onset_of_direct_absorption_at_1_per_μm_eV": 5.76, "onset_above_band_gap_eV": 0.23, "onset_of_direct_absorption_at_10_per_μm_eV": 5.93, "direct_absorption_at_589_nm_per_μm": 0, "efficiency_of_an_ideal_solar_cell_0.5_μm_thick_by_direct_absorption_percent": 0.0}, "structure": {"cell": {"a": 10.316}, "sites": [["Cs", "8c", 0.25, 0.25, 0.25], ["Ca", "2a", 0, 0, 0], ["Mn", "6b", 0, 0.5, 0.5], ["Cl", "12d", 0.25, 0, 0.5], ["Cl", "12e", 0.2589, 0, 0]], "relaxed_in": "r²SCAN+U+rVV10 (U = 1.7 eV on Mn)", "starting_structure": "a calculated one from the Alexandria database"}, "ground_state": {"method": "r²SCAN+U+rVV10", "program": "dft", "energy_above_hull_meV_per_atom": 4, "magnetic_order": "antiferromagnetic"}, "notes_on_the_results": {"notes": ["Every transition is moved up by 0.84 eV, which makes the least direct gap 5.74 eV, as in HSE06. The band gap in HSE06 is 5.52 eV, and without phonons nothing is absorbed between the two. The calculated cell, of 40 atoms, is nearly 8 copies of a smaller one, whose bands it folds together, so the least direct gap here may be an indirect gap of that smaller cell.", "The transition across r²SCAN+U+rVV10's least direct gap is forbidden or nearly so: its Kane energy 2|p|²/m is under 0.01 eV. The first transition at that point whose mean Kane energy is 1 eV or more lies 0.88 eV higher.", "Up to 13 eV, the mean ε₂, smoothed by 0.1 eV, has peaks of 2.3 at 6.9 eV and 4.2 at 9.5 eV."]}, "run_times": {"this_property": ["HSE06 single point with band energies (40 atoms, 2×2×2 k-mesh, bands at 1 k-point, spin-polarised): 52 s on 32 vCPUs (Intel Xeon).", "r²SCAN+U+rVV10 single point with independent-particle optics (40 atoms, 54 k-points, 410 bands, k·p interpolation between the k-points, spin-polarised): 3.5 min on 16 vCPUs (Intel Xeon).", "r²SCAN+U+rVV10 single point with independent-particle optics (40 atoms, 54 k-points, 1 k-point for the optics, 148 empty bands, spin-polarised): 2.8 min on 16 vCPUs (Intel Xeon).", "Together these used 2.1 vCPU-hours."]}}